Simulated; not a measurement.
{"material": "P-6m2 LiPd(10-10) on P6/mmm YSi₂(10-11)", "family": "joints between two conductors", "design": {"substrate": "YSi2 P6/mmm", "film": "LiPd", "fit": 1}, "method": "One abrupt interface between two stoichiometric slabs in vacuum, at 0 K, with the film strained to the substrate. Indices are on the axes of each space group's standard setting. Each crystal was relaxed beforehand in r²SCAN+rVV10 in VASP. The learned potential PET-MAD ranked its faces and endings, and with D3 chose the arrangement, and but for magnetic metals and some other magnets set the film's thinning and inner displacements and each slab's far face, which DFT holds as they are. r²SCAN+rVV10 in our DFT code (PAW, 480 eV, dipole correction) relaxed up to 6 Å on each side of the interface, and the same atoms of each slab alone, for up to three pairs of endings. The values are those of the pair with the highest work of separation less the cost of its two cuts, which is the potential's less what the bare slabs gain in DFT.", "check_against_measurements": {"summary": "The works were compared with published values for 30 pairs. The 6 pairs of solid elements, whose values rest on estimated surface energies, were 0.27 J/m² off (root mean square), but the 24 of a metal on a carbide, nitride or boride, mostly measured as liquid drops and then raised by 28% (the median by which the solid metals' calculated surface energies exceed their liquids' measured surface tensions), were 1.3 J/m² too high on average, and their differences hardly beat predicting none (1.15 against 1.26 J/m²). The work functions of 41 faces, nearly all of elements, were 0.31 eV off, and 0.11 eV too low on average. Works between other compounds, and the distance, are unchecked. About a fifth of the library was added after this comparison: most of its magnets, ordered alloys and semimetals, every crystal of over 24 atoms, and those with Pr, Nd or a noble gas.", "properties": {"work of separation": {"bar": "missed, with an error in a change of 1.18 J/m², against a bar of 0.45 and 1.44 for predicting no change", "least_change_taken_as_resolved": "1.45 J/m²"}, "contact potential": {"bar": "missed, with an error in a change of 0.41 eV, against a bar of 0.30 and 0.82 for predicting no change", "least_change_taken_as_resolved": "0.45 eV"}}}, "warnings": ["Nothing tests how far the two crystals would react in time, or whether this interface could be grown. Other faces, endings or oxygen contents can give very different values."], "substrate": {"formula": "YSi2", "space_group": "P6/mmm", "lattice_lengths_A": [4.067, 4.067, 3.975], "face": "(10-11)", "cells_in_the_ending": 1, "outer_planes_before_relaxing": "Si, Y at 0.4 Å, Si at 0.9 Å, Si at 2.6 Å", "on_the_relaxed_bare_face": "each element's outermost atom lies at a depth of 0.0 Å for Si and 0.7 Å for Y", "bare_work_function_eV": 4.15}, "film": {"formula": "LiPd", "space_group": "P-6m2", "lattice_lengths_A": [2.76, 2.76, 4.127], "face": "(10-10)", "cells_in_the_ending": 1, "outer_planes_before_relaxing": "Pd, Li at 0.8 Å, Pd at 2.4 Å", "on_the_relaxed_bare_face": "each element's outermost atom lies at a depth of 0.0 Å for Pd and 0.6 Å for Li", "note": "The lattice lengths are the unstrained crystal's, and the bare levels the strained film's.", "bare_work_function_eV": 4.62}, "fit": "4 cells of LiPd(10-10) on 2 of YSi₂(10-11), with [0001] along [1-210], in 43.2 Å² and 70 atoms; the film is strained by −1.5% and −3.8% in the plane and +2.5% along its normal", "values": {"work_of_separation_J_per_m2": 3.01, "shortest_distance_across_A": 2.34, "contact_potential_eV": 0.47}, "standard_errors": {}, "definitions": {"work_of_separation_J_per_m2": "The energy to part the interface into two relaxed slabs, with the film still strained.", "shortest_distance_across_A": "The shortest distance between an atom of the substrate and one of the film.", "contact_potential_eV": "The film's work function less the substrate's, on the bare faces that join."}, "search": ["the learned potential PET-MAD, with D3's dispersion, relaxed 32 placings, and has a work of separation of 3.19 J/m² for this one", "YSi₂ ends, before relaxing and in one cell of its face, in Si, Y at 0.4 Å, Si at 0.9 Å, Si at 2.6 Å", "LiPd ends, before relaxing and in one cell of its face, in Pd, Li at 0.8 Å, Pd at 2.4 Å"], "other_endings": [], "bonding": "shortest distance across 2.34 Å (Pd–Si, the film's atom first); contacts within 1.17 times their covalent radii and 0.7 Å of both atoms' shortest: Pd–Si 13.9 per nm² at 2.34–2.48 Å, Li–Si 4.6 per nm² at 2.75–2.76 Å, Pd–Y 9.3 per nm² at 2.90–3.03 Å, Li–Y 4.6 per nm² at 3.33 Å", "structure": {"cell_A": [[4.067, 0.0, 0.0], [0.0, 10.622, 0.0], [0.0, 0.0, 38.4]], "symbols": "Si Y Si Si Y Si Si Y Si Si Y Si Si Y Si Si Y Si Si Y Si Si Y Si Si Y Si Si Y Si Li Pd Li Pd Li Pd Li Pd Li Pd Li Pd Li Pd Li Pd Li Pd Li Pd Li Pd Li Pd Li Pd Li Pd Li Pd Li Pd Li Pd Li Pd Li Pd Li Pd", "substrate_atoms": 30, "positions_from_the_learned_potential_A": [[2.03, 3.54, 7.22], [4.06, 1.39, 7.93], [0.0, 4.45, 8.04], [2.03, 0.49, 10.0], [2.04, 3.59, 10.41], [0.0, 1.32, 10.84], [4.07, 2.91, 12.58], [2.03, 0.64, 13.02], [2.03, 3.68, 13.46], [2.02, 5.26, 15.2], [4.02, 2.99, 15.65], [2.04, 0.76, 16.06], [2.05, 2.09, 17.99], [0.04, 10.46, 18.13], [0.03, 3.08, 18.71], [0.0, 8.85, 7.22], [2.03, 6.7, 7.93], [2.04, 9.76, 8.04], [0.0, 5.81, 10.0], [0.0, 8.9, 10.41], [2.04, 6.63, 10.84], [2.03, 8.22, 12.58], [4.07, 5.95, 13.02], [0.0, 9.0, 13.46], [0.01, 10.57, 15.2], [2.07, 8.3, 15.65], [4.06, 6.07, 16.06], [4.04, 7.4, 18.0], [1.99, 5.15, 18.13], [1.99, 8.39, 18.71], [1.01, 8.3, 31.18], [3.05, 6.97, 30.14], [1.01, 6.98, 28.65], [3.04, 8.3, 27.71], [1.01, 8.3, 26.18], [3.05, 6.98, 25.29], [1.02, 7.01, 23.76], [3.01, 8.3, 22.85], [1.15, 5.71, 21.31], [3.09, 6.96, 20.27], [1.01, 0.33, 31.18], [3.05, 9.63, 30.14], [1.01, 9.64, 28.65], [3.04, 0.34, 27.71], [1.01, 0.34, 26.18], [3.03, 9.63, 25.27], [0.96, 9.66, 23.72], [2.98, 0.36, 22.85], [0.89, 8.29, 21.25], [2.75, 9.66, 20.52], [1.01, 2.99, 31.18], [3.05, 1.66, 30.14], [1.01, 1.67, 28.65], [3.04, 2.99, 27.71], [1.01, 2.99, 26.18], [3.04, 1.66, 25.29], [1.0, 1.69, 23.76], [3.09, 2.99, 22.85], [0.86, 0.4, 21.3], [2.99, 1.65, 20.27], [1.01, 5.64, 31.18], [3.05, 4.32, 30.14], [1.01, 4.33, 28.65], [3.04, 5.65, 27.71], [1.01, 5.65, 26.18], [3.06, 4.32, 25.28], [1.05, 4.34, 23.72], [3.12, 5.67, 22.85], [1.13, 2.99, 21.26], [3.34, 4.35, 20.52]], "relaxed_positions_A": [[2.03, 3.54, 7.22], [4.06, 1.39, 7.93], [0.0, 4.45, 8.04], [2.03, 0.49, 10.0], [2.04, 3.59, 10.41], [0.0, 1.32, 10.84], [4.07, 2.91, 12.58], [2.03, 0.64, 13.02], [2.03, 3.68, 13.46], [2.0, 5.24, 15.21], [4.04, 2.99, 15.61], [2.06, 0.78, 16.07], [2.04, 2.11, 18.03], [0.05, 10.53, 18.1], [0.02, 3.13, 18.74], [0.0, 8.85, 7.22], [2.03, 6.7, 7.93], [2.04, 9.76, 8.04], [0.0, 5.81, 10.0], [0.0, 8.9, 10.41], [2.04, 6.63, 10.84], [2.03, 8.22, 12.58], [4.07, 5.95, 13.02], [0.0, 9.0, 13.46], [0.02, 10.55, 15.21], [2.06, 8.3, 15.61], [4.03, 6.09, 16.07], [4.05, 7.42, 18.03], [1.98, 5.21, 18.1], [2.01, 8.44, 18.74], [1.01, 8.34, 31.25], [3.05, 7.01, 30.21], [1.01, 7.02, 28.72], [3.05, 8.34, 27.79], [1.01, 8.34, 26.26], [3.05, 7.01, 25.35], [1.02, 7.02, 23.8], [3.03, 8.33, 22.92], [1.14, 5.73, 21.29], [3.13, 6.98, 20.29], [1.01, 0.37, 31.25], [3.05, 9.67, 30.21], [1.01, 9.68, 28.72], [3.05, 0.38, 27.79], [1.01, 0.38, 26.26], [3.03, 9.67, 25.33], [0.98, 9.68, 23.76], [2.99, 0.4, 22.89], [0.93, 8.32, 21.27], [2.83, 9.67, 20.55], [1.01, 3.03, 31.25], [3.05, 1.7, 30.21], [1.01, 1.71, 28.72], [3.05, 3.03, 27.79], [1.01, 3.03, 26.26], [3.04, 1.7, 25.35], [1.0, 1.71, 23.8], [3.06, 3.02, 22.92], [0.88, 0.42, 21.29], [2.96, 1.67, 20.29], [1.01, 5.68, 31.25], [3.05, 4.36, 30.21], [1.01, 4.37, 28.72], [3.05, 5.69, 27.79], [1.01, 5.69, 26.26], [3.06, 4.36, 25.33], [1.04, 4.37, 23.76], [3.1, 5.71, 22.89], [1.09, 3.01, 21.27], [3.26, 4.36, 20.55]], "largest_force_eV_per_A": 0.015}, "run_times": ["structure search with the learned potential PET-MAD and D3 (70 atoms): 89 s on 16 vCPUs (Intel Xeon).", "r²SCAN+rVV10 relaxation of a slab in our DFT code, 3 runs (30 to 70 atoms): 17 to 143 s each on 16 vCPUs (AMD EPYC, Intel Xeon).", "r²SCAN+rVV10 single point of a slab in our DFT code, 3 runs (30 to 70 atoms): 34 to 96 s each on 16 vCPUs (AMD EPYC)."]}